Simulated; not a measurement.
{"formula": "Sr2IrAu3Ga4", "space_group": "P-4m2", "property": "relaxed structure and formation energy", "method": {"name": "r²SCAN", "program": "our DFT code", "known_error": "On alloys and other crystals with few anions or none in our tests, it missed measured formation enthalpies by 0.05 eV per atom and volumes by 1.5% on average. Its competing phases and elements may have used any of our builds. Put on one zero, their energies agreed within 0.13 meV per atom in nine of ten, but about one magnetic run in fifty ended in another state."}, "notes": ["The values with spin–orbit coupling rest on a further run, with no atom moved. All the others leave it out. In our tests on six compounds, our DFT code and VASP differed by 0.01 eV per atom on average in the coupling's effect on the formation energy.", "The hull is built from a list of measured and predicted phases of these elements, in the same method. Most of those were relaxed by a learned potential and then loosely by DFT, which in a few left the potential's cell as it was.", "In our tests the cohesive energies of 22 transition metals missed by 0.4 eV per atom on average, and a compound carries its elements' errors in proportion.", "The states at the Fermi level are averaged over about 0.1 eV.", "A label such as Au1 counts that element's sites, in the structure's order.", "The formation energy is relative to fcc Sr (ferromagnetic in r²SCAN, unlike the real metal; the moments lower that metal by about 8 meV per Sr atom), fcc Ir, fcc Au and α-Ga.", "Our list of phases has no other structure of this formula, so none was compared."], "structure": {"cell": {"a": 4.321, "c": 10.992}, "sites": [["Sr", "2g", 0, 0.5, 0.2475], ["Ir", "1a", 0, 0, 0], ["Au", "1b", 0.5, 0.5, 0], ["Au", "2g", 0, 0.5, 0.638], ["Ga", "1c", 0.5, 0.5, 0.5], ["Ga", "1d", 0, 0, 0.5], ["Ga", "2g", 0, 0.5, 0.8764]], "relaxed_in": "r²SCAN", "before_relaxation": {"source": "a calculated one from the Alexandria database", "space_group": "P-4m2", "cell": {"a": 4.283, "c": 11.539}, "sites": [["Sr", "2g", 0, 0.5, 0.2451], ["Ir", "1a", 0, 0, 0], ["Au", "1b", 0.5, 0.5, 0], ["Au", "2g", 0, 0.5, 0.644], ["Ga", "1c", 0.5, 0.5, 0.5], ["Ga", "1d", 0, 0, 0.5], ["Ga", "2g", 0, 0.5, 0.874]]}}, "values": {"formation_energy_eV_per_atom": -0.615, "energy_above_hull_meV_per_atom": 36, "cohesive_energy_eV_per_atom": 3.85, "band_gap_eV": 0.0, "states_at_fermi_level_per_eV_per_atom": 0.46, "unenhanced_sommerfeld_coefficient_mJ_per_K2_per_mol_of_atoms": 1.08, "density_g_per_cm3": 10.01, "volume_Å3_per_atom": 20.52, "magnetic_order": "none", "formation_energy_with_spin_orbit_eV_per_atom": -0.628, "band_gap_with_spin_orbit_eV": 0.0, "states_at_fermi_level_with_spin_orbit_per_eV_per_atom": 0.45, "dimensions_of_bonding": 3, "is_polar": false, "nearest_neighbours_Å": {"Au–Ga": 2.55, "Ir–Ga": 2.55, "Sr–Au": 3.3}, "neighbours": {"Sr": "6 Au (4 at 3.30 and 2 at 3.47 Å), 8 Ga (4 at 3.35 and 4 at 3.52 Å) and 2 Ir at 3.47 Å", "Ir": "4 Ga at 2.55 Å, 4 Au at 3.06 Å and 4 Sr at 3.47 Å [distorted cuboctahedron]", "Au1": "4 Ga at 2.55 Å, 4 Ir at 3.06 Å and 4 Sr at 3.47 Å [distorted cuboctahedron]", "Au2": "5 Ga (1 at 2.62 and 4 at 2.64 Å) and 4 Sr at 3.30 Å", "Ga1 and Ga2": "4 Au at 2.64 Å, 4 Ga at 3.06 Å and 4 Sr at 3.52 Å [distorted cuboctahedron]", "Ga3": "2 Ir at 2.55 Å, 3 Au (2 at 2.55 and 1 at 2.62 Å) and 4 Sr at 3.35 Å"}, "lowest_mixture_of_other_formulas": [{"formula": "Sr2Ir3Ga9", "space_group": "C2/c", "share_of_atoms": 0.35, "formation_energy_eV_per_atom": -0.584, "structure_is_from": "Alexandria"}, {"formula": "SrAu2Ga2", "space_group": "P4/nmm", "share_of_atoms": 0.333, "formation_energy_eV_per_atom": -0.64, "structure_is_from": "the Materials Project"}, {"formula": "SrAu2", "space_group": "Imma", "share_of_atoms": 0.25, "formation_energy_eV_per_atom": -0.793, "structure_is_from": "the Materials Project"}, {"formula": "Ir3Ga5", "space_group": "P-4n2", "share_of_atoms": 0.067, "formation_energy_eV_per_atom": -0.517, "structure_is_from": "the Materials Project"}], "energy_above_that_mixture_meV_per_atom": 36}, "notes_on_the_results": {"notes": ["DFT reaches this structure both by itself and after a learned potential has taken the relaxation's first steps. No distortion of lower symmetry was looked for, except any that an order of spins or orbitals brings, so the crystal may be unstable against one.", "No lower state came from starting with parallel or opposed spins. The first, coarse run had moments, which died in the relaxation."]}, "run_times": {"relaxation_and_ground_state": ["The learned potential PET-MAD, first guess at the structure, which DFT may not use (10 atoms): 15 s on 4 vCPUs (AMD EPYC).", "Our DFT code, r²SCAN single point, 10 runs (10 atoms): from 13 s (196 k-points, light settings) to 28 s (432 k-points) on 4 vCPUs (AMD EPYC), summing to 3.1 min.", "Our DFT code, r²SCAN single point, 3 runs (20 atoms, spin-polarised, light settings): from 20 s (100 k-points) to 34 s (128 k-points) on 16 vCPUs (AMD EPYC), summing to 75 s.", "Our DFT code, r²SCAN relaxation, 3 runs (10 atoms): from 22 s to 25 s (both of those: 196 k-points, spin-polarised, 5 steps) on 16 vCPUs (AMD EPYC), summing to 71 s.", "Our DFT code, r²SCAN relaxation, 2 runs (10 atoms): 16 s (72 k-points, 3 steps) and 30 s (100 k-points, 8 steps) on 4 vCPUs (AMD EPYC).", "Our DFT code, r²SCAN single point with band energies (10 atoms, 256 k-points, bands at 121 k-points): 18 s on 16 vCPUs (AMD EPYC).", "Our DFT code, r²SCAN single point with density of states (10 atoms, 147 k-points, 1,176-point k-mesh for the density of states): 14 s on 16 vCPUs (AMD EPYC).", "Our DFT code, r²SCAN+SOC single point with density of states (10 atoms, 147 k-points, 1,176-point k-mesh for the density of states): 52 s on 16 vCPUs (AMD EPYC).", "Together these used 78 vCPU-minutes."]}}